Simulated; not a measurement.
{"formula": "UAl2", "space_group": "Fd-3m", "property": "relaxed structure and formation energy", "method": {"name": "r²SCAN", "program": "dft", "known_error": "On compounds of Pa to Cm in our tests, with or without rVV10, it missed over 50 measured formation enthalpies by 0.07 to 0.08 eV per atom and 147 volumes by 2.2% on average."}, "notes": ["A learned potential took the relaxation's first steps, and DFT finished it. No distortion of lower symmetry was looked for, except any that an order of spins or orbitals brings, so the crystal may be unstable against one.", "The values with spin–orbit coupling rest on a further run, with no atom moved and the spins started along c. All the others leave it out. With Pa to Cm we haven't tested the coupling's effect on the formation energy against measurement, and it can differ much between functionals and between programs.", "The hull is built from a list of measured and predicted phases of these elements, in the same method. Most of those were relaxed by a learned potential and then loosely by DFT, which in a few left the potential's cell as it was.", "In our tests the cohesive energies of Th to Cm missed by up to 1 eV per atom.", "The states at the Fermi level are averaged over about 0.1 eV.", "The formation energy is relative to α-U and fcc Al.", "A partly filled 5f shell has several states in r²SCAN, and a calculation can end in one that is up to 0.1 eV per atom above the lowest, with another gap and another ranking of the magnetic orders. In our tests, r²SCAN's volumes for metals with moments on uranium ran from 4% too small to 7% too large.", "The moments on uranium are the spins alone, without the orbital moment, which opposes the spin and is usually as large or larger. The real moments on uranium, and their order, may be quite different, and in many such metals they vanish.", "Uranium has no stable isotope, so this crystal is radioactive.", "DFT can miss strong correlation in the 5f bands of uranium, so the real states at the Fermi level may be quite different.", "r²SCAN can give a metal moments that are too large, or that the real one lacks, and can choose the wrong order."], "caution": "Some of these results are doubtful; see the notes after them.", "structure": {"origin_choice": 2, "cell": {"a": 7.791}, "sites": [["U", "8a", 0.125, 0.125, 0.125], ["Al", "16d", 0.5, 0.5, 0.5]], "relaxed_in": "r²SCAN", "before_relaxation": {"source": "a calculated one from the Materials Project", "left_out_as_compressed": true, "compared_with": "the relaxed cell, which is over 3% larger"}}, "values": {"formation_energy_eV_per_atom": -0.274, "energy_above_hull_meV_per_atom": 0, "cohesive_energy_eV_per_atom": 4.49, "band_gap_eV": 0.0, "states_at_fermi_level_per_eV_per_atom": 0.87, "unenhanced_sommerfeld_coefficient_mJ_per_K2_per_mol_of_atoms": 2.04, "density_g_per_cm3": 8.2, "volume_Å3_per_atom": 19.7, "magnetic_order": "antiferromagnetic", "kind_of_order_is_decided_in_this_method": true, "net_moment_μB_per_formula_unit": 0.0, "formation_energy_with_spin_orbit_eV_per_atom": -0.273, "band_gap_with_spin_orbit_eV": 0.0, "states_at_fermi_level_with_spin_orbit_per_eV_per_atom": 1.51, "dimensions_of_bonding": 3, "is_polar": false, "nearest_neighbours_Å": {"Al–Al": 2.75, "U–Al": 3.23}, "neighbours": {"U": "12 Al at 3.23 Å and 4 U at 3.37 Å", "Al": "6 Al at 2.75 Å and 6 U at 3.23 Å [icosahedron]"}, "lowest_mixture_of_other_formulas": [{"formula": "UAl3", "space_group": "Pm-3m", "share_of_atoms": 0.667, "formation_energy_eV_per_atom": -0.284, "structure_is_from": "the Materials Project"}, {"formula": "UAl", "space_group": "Pmma", "share_of_atoms": 0.333, "formation_energy_eV_per_atom": -0.202, "structure_is_from": "Alexandria"}], "energy_above_that_mixture_meV_per_atom": -18}, "measured": ["The measured enthalpy of formation is −0.322 ± 0.035 eV per atom, at 293 K, by solution calorimetry, taken here to be of the form with space group Fd-3m (Ivanov et al., The Soviet Journal of Atomic Energy, 1958).", "A measured enthalpy of formation is usually for about 298 K, and from the elements in their standard states. It includes zero-point motion and the heat that the compound and its elements take up from 0 K, which a calculated formation energy leaves out.", "Measured: Sommerfeld coefficient 47.3 mJ/(K²·mol of atoms) (specific heat).", "Measured: Sommerfeld coefficient 47.7 mJ/(K²·mol of atoms) (enhanced by spin fluctuations, fit with T^3 lnT term below 6 K, specific heat).", "Measured: band gap 0 eV (a metal, no gap).", "Measured: density 8.14 g/cm³ (298 K).", "Measured: density 8.1 g/cm³ (293 K).", "Measured: density 8.21 g/cm³ (MgCu2 type, directly measured, not X-ray density).", "Measured: formation enthalpy -23.6 kcal/mol (298 K).", "Measured: formation enthalpy -0.321 eV/atom (298 K).", "Measured: formation enthalpy -93.2 kJ/mol (give or take 0.035, at 293 K, by solution calorimetry)."], "notes_on_the_results": {"notes": ["Another structure of this formula, one from the Materials Project in space group P6_3/mmc, lies 4 meV per atom below the crystal, which counts as a tie, and its volume is about 2% smaller.", "The relaxed crystal is itself among the listed phases, one from the Materials Project, and the Materials Project or the COD lists a sample in its space group.", "Spin–orbit coupling's change in the states at the Fermi level is so large that it may come from a sharp peak in the density of states, and is then unreliable."]}, "run_times": {"relaxation_and_ground_state": ["r²SCAN single point, 8 runs (6 atoms): from 5 s (7×7×7 k-mesh, light settings) to 41 s (9×9×9 k-mesh, spin-polarised) on 4 vCPUs (AMD EPYC), summing to 2.6 min.", "r²SCAN single point, 5 runs (12 atoms, spin-polarised): from 11 s (256 k-points, light settings) to 37 s (392 k-points) on 16 vCPUs (AMD EPYC), summing to 93 s.", "r²SCAN relaxation, 2 runs (6 atoms, 7×7×7 k-mesh, spin-polarised): 34 s (4 steps) and 64 s (5 steps) on 4 vCPUs (AMD EPYC).", "r²SCAN relaxation (12 atoms, 196 k-points, spin-polarised, 9 steps): 76 s on 16 vCPUs (AMD EPYC).", "r²SCAN single point with band energies (6 atoms, 9×9×9 k-mesh, bands at 72 k-points, spin-polarised): 43 s on 4 vCPUs (AMD EPYC).", "r²SCAN single point with density of states (6 atoms, 6×6×6 k-mesh, 12×12×12 k-mesh for the density of states, spin-polarised): 27 s on 4 vCPUs (AMD EPYC).", "r²SCAN+SOC single point with density of states (6 atoms, 6×6×6 k-mesh, 12×12×12 k-mesh for the density of states): 73 s on 16 vCPUs (AMD EPYC).", "Together these used 86 vCPU-minutes."]}}